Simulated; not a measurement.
{"formula": "KTlCdBr4", "space_group": "P2_1/m", "property": "Bader charges", "method": {"name": "r²SCAN+rVV10, with Bader's analysis of the density", "program": "our DFT code", "known_error": "In our tests on over 100 crystals, our DFT code's and VASP's mean charges of an element differed by 0.01 e in the median, and by about 0.3 e at most, in perchlorates, where our DFT code's match a calculation with all the electrons."}, "notes": ["A Bader charge is not an oxidation state: in a salt it's usually smaller, and in an alloy it also counts how the atoms share the space.", "Our own script averages the atoms' charges, and gives any maximum of the density on a bond between two like atoms of a non-metal or metalloid to those atoms.", "The values leave out spin–orbit coupling.", "The remaining notes are on the crystal's structure and ground state.", "Without spin–orbit coupling, the gap in r²SCAN+rVV10 of a halide of Tl or Pb is typically about 10% too narrow.", "With spin–orbit coupling a gap in r²SCAN+rVV10 is usually too narrow, so it needn't be nearer the real one than the gap without."], "structure": {"cell": {"a": 7.574, "b": 7.421, "c": 8.86, "beta": 107.71}, "sites": [["K", "2e", 0.23, 0.25, 0.0627], ["Tl", "2e", 0.2432, 0.25, 0.5582], ["Cd", "2e", 0.7662, 0.25, 0.1969], ["Br", "2e", 0.5686, 0.25, 0.9012], ["Br", "2e", 0.5779, 0.25, 0.3947], ["Br", "4f", -0.0089, 0.0115, 0.747]], "relaxed_in": "r²SCAN+rVV10", "starting_structure": "a calculated one from the Alexandria database"}, "values": {"mean_charges_e": {"K": 0.85, "Tl": 0.72, "Cd": 0.98, "Br": -0.64}, "mean_basin_volumes_Å3": {"K": 22.1, "Tl": 32.1, "Cd": 20.4, "Br": 40.6}}, "ground_state": {"method": "r²SCAN+rVV10", "program": "our DFT code", "energy_above_hull_meV_per_atom": 53, "magnetic_order": "none"}, "run_times": {"this_property": ["Our DFT code, r²SCAN+rVV10 single point with Bader charges (14 atoms, 90 k-points): 22 s on 16 vCPUs (Intel Xeon)."]}}